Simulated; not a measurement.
{"formula": "TaRu2Zn", "space_group": "P4/mmm", "property": "Bader charges", "method": {"name": "r²SCAN, with Bader's analysis of the density", "program": "our DFT code", "known_error": "In our tests on over 100 crystals, our DFT code's and VASP's mean charges of an element differed by 0.01 e in the median, and by about 0.3 e at most, in perchlorates, where our DFT code's match a calculation with all the electrons."}, "notes": ["A Bader charge is not an oxidation state: in a salt it's usually smaller, and in an alloy it also counts how the atoms share the space.", "Our own script averages the atoms' charges, and gives any maximum of the density on a bond between two like atoms of a non-metal or metalloid to those atoms.", "Electrons between the atoms, as in an electride, count as an atom's unless the density has a maximum there.", "The values leave out spin–orbit coupling."], "structure": {"cell": {"a": 3.125, "c": 5.944}, "sites": [["Ta", "1a", 0, 0, 0], ["Ru", "2h", 0.5, 0.5, 0.2563], ["Zn", "1b", 0, 0, 0.5]], "relaxed_in": "r²SCAN", "starting_structure": "a calculated one from the Open Quantum Materials Database"}, "values": {"mean_charges_e": {"Ta": 1.4, "Ru": -0.83, "Zn": 0.25}, "mean_basin_volumes_Å3": {"Ta": 12.5, "Ru": 17.1, "Zn": 11.3}}, "ground_state": {"method": "r²SCAN", "program": "our DFT code", "energy_above_hull_meV_per_atom": 0, "magnetic_order": "none"}, "run_times": {"this_property": ["Our DFT code, r²SCAN single point with Bader charges (4 atoms, 3,584 k-points): 25 s on 4 vCPUs (AMD EPYC)."]}}